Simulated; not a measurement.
{"formula": "AgCuHgSiSe4", "space_group": "I-4", "property": "doping limits", "method": {"name": "r²SCAN supercells of the charged native defects, at one k-point, corrected for their size, and set against HSE06's band edges", "program": "VASP 6.6.1, with our DFT code for the band edges and the permittivity, and pydefect 0.10.1 for the correction", "known_error": "Where two crystals' limits differed by 0.75 eV or more, the one with the lower value had reached the higher measured carrier density in 26 of 26 p-type pairs, mostly against three oxides, and 36 of 47 n-type ones, and in wide gaps the limits can be too hopeful by 0.7 eV or more."}, "notes": ["A limit is the Fermi level at which the first of these native defects costs nothing, and says nothing of whether a dopant dissolves or is shallow.", "The remaining notes are on the crystal's structure and ground state.", "r²SCAN puts Cu's and Ag's filled d levels too high, so such a compound's gap is typically 0.6 to 1.1 eV too narrow, and can close."], "caution": "Some of these results are doubtful; see the notes after them.", "values": {"host_band_gap_eV": 0.85, "p_type_limit_above_valence_band_eV": 0.46, "n_type_limit_below_conduction_band_eV": 0.07, "growth_for_these_limits": "the best for each doping", "are_only_lower_bounds": true}, "structure": {"cell": {"a": 5.864, "c": 11.209}, "sites": [["Ag", "2a", 0, 0, 0], ["Cu", "2b", 0, 0, 0.5], ["Hg", "2c", 0, 0.5, 0.25], ["Si", "2d", 0, 0.5, 0.75], ["Se", "8g", 0.2034, 0.2641, 0.6251]], "relaxed_in": "r²SCAN", "starting_structure": "a calculated one from the Open Quantum Materials Database"}, "ground_state": {"method": "r²SCAN", "program": "our DFT code", "energy_above_hull_meV_per_atom": 8, "magnetic_order": "none"}, "notes_on_the_results": {"notes": ["The limits are from vacancies of Ag, Cu, Hg, Si and Se; the vacancy of a whole SiSe₄ ion; interstitial Ag, Cu, Hg, Si and Se; the antisites Se on Ag, Se on Cu, Se on Hg, Se on Si, Ag on Se, Cu on Se, Hg on Se, Hg on Ag, Hg on Cu, Si on Ag, Si on Cu, Si on Hg, Ag on Hg, Cu on Hg, Cu on Si and Si on Se. Net charges are in brackets, with any spin. With its electrons paired, each is taken at its usual charges, or, if it has none, at growing charges of both signs, up to one that is too great for it, and beyond 4 only as far as its ions' full charges lead. Unpaired electrons are tried where one of those states has a level for them. A listed state needn't be the defect's stable one anywhere in the gap, and at a high charge may include carriers that the host traps beside it. No molecular ion was calculated as an interstitial. The supercell has 48 atoms, and its images lie 10.8 Å apart. There, at one mean-value k-point, away from Γ, VASP relaxed 77 defect structures with PBEsol, and then, with r²SCAN, each defect's best at each charge that it held. A relaxation stops, often at its first step in the second functional, once it is predicted to gain under 4 meV more in the first or 8 meV in the second, and that gain is counted. One that runs out of steps may have up to 50 meV left. The size correction (after Kumagai and Oba) uses a static permittivity of 11.9 to 18.4 by axis, from our DFT code's perturbation theory with r²SCAN. That functional gives this crystal a direct gap of only 0.17 eV, so the permittivity is a rough one, from a coarse k-mesh that avoids the points of high symmetry.", "Aligned by the mean electrostatic potential, HSE06's valence-band top lies 0.51 eV below r²SCAN's, and its conduction-band bottom 0.17 eV above r²SCAN's, whose gap is 0.17 eV with the supercell's settings. These values leave out spin–orbit coupling, which narrows the ground state's gap by 0.04 eV. The chemical potentials are bounded by the crystal's competing phases, calculated in our DFT code with r²SCAN at 0 K. Any lower form of its own formula is ignored. These energies put the crystal 8 meV per atom above its competing phases of other formulas, which is within the functional's error, so it is taken as level with them, which narrows the chemical potentials' range or fixes them.", "p-type limit: 0.46 eV, counted from the valence-band top into the gap. With the Fermi level there, Hg on Ag (+) costs nothing. This is with chemical potentials, counted from the elements at 0 K, of −0.03 eV for Ag, −0.12 eV for Cu, −0.06 eV for Hg, −0.59 eV for Si and −0.48 eV for Se, in equilibrium with solid SiSe₂ from the Materials Project, solid Ag₈SiSe₆ from Alexandria, solid Hg₂SiSe₄ (structure by analogy), solid Cu₂HgSiSe₄ from the Materials Project and solid Cu₃SiSe₄ from OQMD. The limit depends on how stable solid Ag₈SiSe₆, solid Hg₂SiSe₄ and solid Cu₃SiSe₄ really are, for which only a predicted structure was used.", "In that growth, with the Fermi level at the valence-band top, the formation energies, in the order in which the donors would pin it, are −0.46 eV for Hg on Ag (+), −0.29 eV for Hg on Cu (+), −0.03 eV for Si on Cu (3+), 0.15 eV for Hg on Se (2+), 0.35 eV for Si on Ag (3+), 0.25 eV for interstitial Cu (+), 0.70 eV for Si on Hg (2+), 0.77 eV for interstitial Hg (2+), 0.39 eV for interstitial Ag (+), 1.65 eV for the SiSe₄ vacancy (4+), 0.87 eV for the Se vacancy (2+), 1.33 eV for interstitial Si (2+), 2.22 eV for Cu on Se (3+), 0.83 eV for Hg on Se (+, spin 1/2), 0.92 eV for Ag on Se (+), 1.15 eV for Cu on Se (+), 1.24 eV for Si on Hg (+, spin 1/2), 1.66 eV for Se on Cu (+) and 1.71 eV for Se on Ag (+). Where a defect costs more at a greater charge, by these energies it never takes that charge with the Fermi level in the gap. Hg on Ag (+) has 4 Se at 2.70 Å, where Ag had 4 Se at 2.63 Å.", "n-type limit: 0.07 eV, counted from the conduction-band bottom into the gap. With the Fermi level there, the Cu vacancy (−) costs nothing. By HSE06's edges that is too near the edge to tell whether n-type doping is hindered. This is with chemical potentials, counted from the elements at 0 K, of 0.00 eV for Ag, −0.09 eV for Cu, 0.00 eV for Hg, −0.46 eV for Si and −0.54 eV for Se, in equilibrium with elemental Hg, solid SiSe₂ from the Materials Project, solid Ag₈SiSe₆ from Alexandria, solid Hg₂SiSe₄ (structure by analogy) and solid Cu₂HgSiSe₄ from the Materials Project. The limit depends on how stable solid Ag₈SiSe₆ really is, for which only a predicted structure was used.", "In that growth, with the Fermi level at the conduction-band bottom, the formation energies, in the order in which the acceptors would pin it, are −0.07 eV for the Cu vacancy (−), −0.06 eV for Ag on Hg (−), 0.03 eV for the Ag vacancy (−), 0.17 eV for Cu on Hg (−), 0.44 eV for the Hg vacancy (2−), 1.15 eV for Cu on Si (2−, spin 1/2), 1.73 eV for Cu on Si (3−), 3.27 eV for the Si vacancy (4−), 2.63 eV for the Si vacancy (3−, spin 1/2), 1.06 eV for the Hg vacancy (−, spin 1/2), 2.28 eV for the Se vacancy (2−), 2.60 eV for Si on Se (2−), 1.51 eV for the Se vacancy (−, spin 1/2), 3.41 eV for interstitial Se (2−), 1.88 eV for Ag on Se (−), 1.90 eV for Cu on Se (−), 2.06 eV for Si on Se (−, spin 1/2) and 3.08 eV for interstitial Se (−, spin 1/2). Where a defect costs more at a greater charge, by these energies it never takes that charge with the Fermi level in the gap. Around the Cu vacancy (−), its 4 nearest Se (at first 2.41 Å away) move about 0.1 Å inwards.", "Interstitial Si (4+), interstitial Si (3+), Se on Ag (3+), Se on Ag (2+), Se on Cu (3+), Se on Cu (2+), Se on Hg (4+), Se on Hg (2+), Se on Hg (3+), Se on Hg (+), Se on Si (2+), Se on Si (+), Ag on Se (3+), Ag on Se (2+), Cu on Se (2+), Hg on Se (4+) and Hg on Se (3+) are left out, since each doesn't hold that charge here, and takes electrons from the valence band or from distant atoms. Ag on Se (3−), Ag on Se (2−), Cu on Se (3−), Cu on Se (2−), Hg on Se (2−) and Hg on Se (−) are left out, since each doesn't hold that charge here, and gives electrons to the conduction band or to distant atoms. Whether a defect holds a charge was tested only in PBEsol or r²SCAN, so a state that is left out might be held with the Fermi level between r²SCAN's band edge and HSE06's. Both limits lie beyond r²SCAN's own band edges, so such a state could pin the Fermi level sooner. Ag on Cu and Cu on Ag weren't calculated, being neutral at the ions' usual charges. But such an added ion may take another charge, so a limit may be too hopeful. A hole or an electron in a wide orbital that is made of a band's own states is taken to move with that band's edge from r²SCAN to HSE06. The formation energies above include that change, which is 1.03 eV for Cu on Se (3+), 0.34 eV for the Se vacancy (2−), 0.17 eV for the Se vacancy (−, spin 1/2) and 0.51 eV for the Hg vacancy (−, spin 1/2)."]}, "run_times": {"this_property": ["Our DFT code, r²SCAN single point (8 atoms, 4×4×4 k-mesh): 10 s on 4 vCPUs (AMD EPYC).", "Our DFT code, HSE06 single point with band energies, 2 runs (8 atoms, 75 k-points): 58 s (bands at 2 k-points) and 87 s (bands at 3 k-points) on 16 vCPUs (AMD EPYC).", "Our DFT code, HSE06 single point (8 atoms, 75 k-points): 43 s on 16 vCPUs (AMD EPYC).", "Our DFT code, r²SCAN single point with band energies (8 atoms, 5×5×5 k-mesh, bands at 4 k-points): 13 s on 4 vCPUs (AMD EPYC).", "Our DFT code, r²SCAN DFPT permittivity and Born charges with their ground state (8 atoms, 4×4×4 k-mesh): 3.9 min on 16 vCPUs (AMD EPYC).", "Our DFT code, r²SCAN DFPT Γ-point phonons with their ground state (8 atoms, 4×4×4 k-mesh): 9.1 min on 16 vCPUs (AMD EPYC).", "pydefect, finite-size charge corrections, 115 runs: 2 to 3 s each on 4 vCPUs, summing to 4.5 min.", "Its runs, timed or not, include those on the perfect crystal, and any on an element, but not those behind its hull of competing phases."]}}